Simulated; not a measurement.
{"formula": "La3AuO6", "space_group": "P2/m", "property": "band gap under pressure", "method": {"name": "r²SCAN, from cells of slightly less and more volume with the shape and atoms relaxed, at 0 K", "program": "dft", "known_error": "In our tests of r²SCAN on nine mostly stiff crystals without moments, the gap's dE/d ln V was on average 1.0 eV from the measured one and its dE/dP 7 meV per GPa, though a soft crystal's error per GPa can be many times that."}, "notes": ["The slopes leave out spin–orbit coupling, which can change them.", "The remaining notes are on the crystal's structure and ground state.", "In our tests on compounds of Rh, Ir, Pd, Pt or Au with oxygen or a halogen, the gap in r²SCAN was typically 30 to 50% narrower than HSE06's, which may itself be too wide."], "caution": "Some of these results are doubtful; see the notes after them.", "values": {"gap_slope_with_pressure_meV_per_GPa": null, "gap_slope_with_log_volume_eV": null, "least_direct_gap_slope_with_log_volume_eV": -3.29, "hydrostatic_bulk_modulus_GPa": 116}, "structure": {"cell": {"a": 3.993, "b": 5.75, "c": 6.978, "beta": 104.17}, "sites": [["La", "1a", 0, 0, 0], ["La", "2n", 0.3859, 0.5, 0.726], ["Au", "1c", 0, 0, 0.5], ["O", "2j", 0.5, 0.2536, 0], ["O", "4o", 0.1378, 0.2494, 0.3335]], "relaxed_in": "r²SCAN", "starting_structure": "a calculated one, made by putting other elements into a structure from the Materials Project or the Crystallography Open Database and relaxing it with the learned potential PET-OMat"}, "ground_state": {"method": "r²SCAN", "program": "dft", "energy_above_hull_meV_per_atom": 0, "band_gap_eV": 2.19, "band_gap_with_spin_orbit_eV": 2.16, "magnetic_order": "none"}, "notes_on_the_results": {"notes": ["With 2% less and more volume (steps of 0.02 in ln V), and the shape and atoms relaxed, the pressure changes by +2.45 and −2.18 GPa, which is a bulk modulus of 116 GPa. Each 1% of volume changes a by 0.19%, b by 0.23% and c by 0.48%, and the angles too.", "The r²SCAN gap changes by +49 meV when squeezed and by −65 meV when stretched. Those make no single slope, as the top of the valence bands moves to another k-point when stretched. The squeezed side alone gives a dE/d ln V of −2.47 eV and the stretched side −3.26, and neither counts as a result.", "The least direct gap changes by +64 meV when squeezed and by −67 meV when stretched, so its dE/d ln V is −3.29 eV and its dE/dP is 28.4 meV per GPa.", "The remaining notes are on the crystal's structure and ground state.", "The crystal's relaxation began in space group P-1 with 10 atoms in the primitive cell, and ended within 0.03 Å of the higher symmetry of space group P2/m."]}, "run_times": {"this_property": ["r²SCAN relaxation in a fixed cell, 9 runs (10 atoms, 256 k-points): from 12 s (3 steps) to 25 s (5 steps) on 16 vCPUs, summing to 2.9 min.", "r²SCAN single point with band energies, 3 runs (10 atoms, 60 k-points): from 27 s (bands at 68 k-points) to 29 s (bands at 80 k-points) on 4 vCPUs (Intel Xeon), summing to 85 s.", "Together these used 53 vCPU-minutes."]}}